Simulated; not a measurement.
{"series": "Scattering at CoSi2(100), ending in Si, with about 8 annealed adsorbed atoms on each nm²", "what_changes": "the element", "about": "These values are gathered from the members' own records, and the series may have further members that aren't given here. A pair of members is compared in the methods that have both. The methods disagree on it if two put it in opposite orders, each by more than any stated margin, and it's otherwise too close to tell if one is within that margin. Signs are counted likewise. A percentage is null where the mean size is within the margin. Agreement between methods doesn't show that they're right.", "quantities": [{"quantity": "drift_lost", "methods_and_checks": ["Plane-wave PAW DFT in the DFT code gave the probabilities with which the face reflects each Bloch state at the Fermi level of a half-infinite crystal into each other one. Boltzmann's equation then gave what that costs a current along the face, with the crystal's own band velocities and one mean free path for all states. Nothing is fitted. Structures were relaxed in r²SCAN (with rVV10 under a sheet), in cells about 1 nm wide, but for steps and ordered layers. A learned potential first relaxed any defects and roughness, and annealed or melted any cover that was laid at random, which may have ordered. All methods share those structures. Faces and their endings were chosen by their geometry, and not by their energies. drift_lost is 0 for a face that keeps every electron's velocity along it, and 1 for a diffuse one, and it passes 1 where electrons are turned back. One minus it is the specularity that gives a thick film the same resistivity under Fuchs' boundary condition on this crystal's own Fermi surface. That isn't the one that the free-electron formula would fit, nor the share that keeps its wavevector. The added resistivity times the thickness is for one such face on a film that is much thicker than the mean free path, and doesn't depend on that path. Both are means over the current's directions in the face, unless one is named. A point defect's cross-section is the rise in drift_lost over the flat bare face's, times the area for each defect. The atoms are frozen. Left out are roughness on scales beyond the cell, any conduction by surface states or by a covering layer itself, collisions while an electron lingers at the face, and a thin film's own quantised bands. This method missed its lab check. The main method differed from 14 measured rises in resistivity of thin single-crystal films, of 6 elemental metals, by a factor of 1.8 on average (all too low), with a guessed roughness or cover and the other face diffuse. In the one magnet it was over fourfold too low. It differed from 12 measured effects of covering or roughening a face by a factor of 2.0 on average, and on differences between one metal's covers did hardly better than predicting none. Nearly all of those measurements are from one laboratory. No compound has a firm check. Earlier calculations of scattering at faces missed too. For adsorbates in eight small cells, a cutoff of 570 eV, a thicker slab and a denser self-consistent mesh each moved drift_lost by at most 1.5%, four times the summed k-points by at most 3% (but one bare face's by 7%), and a deeper and finer relaxation by at most 6%. Cells 1.5 times as wide moved it by at most 3% for four rough faces and by +13% for an oxidised one, and raised four lone adsorbates' cross-sections by 0 to 23%. A smearing of 0.2 eV can itself change a face's reflections. Quantum wave packets, in tight-binding models fitted to DFT, were run on wide unrelaxed films 4 to 10 nm thick, with a lifetime of 15 fs. Their rise over the bulk's resistivity was the following multiple of this model's for the same finite film: 1.07 to 1.4 for rough Cu(111) and Cu(100), 1.4 to 1.6 for rough Rh(111), 1.6 to 2.4 for rough Mo(100), 0.8 to 0.9 for flat Cu(111), 1.2 to 1.3 for flat Rh(111), and 1.6 to 1.9 for flat Mo(100). On flat Cu(100) they gave a rise of 2 to 4%, where this model gives under 0.5%."], "members": [{"member": "flat and bare", "note": "In this cell the flat bare face is reconstructed, with its outermost atoms 0.23 Å rms off the crystal's period. It may differ in another cell or when warm.", "r²SCAN": 0.634, "PBEsol": 0.637, "LAK": 0.641}, {"member": "about 8 O atoms on each nm², laid at random and annealed", "note": "In this cell the flat bare face is reconstructed, with its outermost atoms 0.23 Å rms off the crystal's period. It may differ in another cell or when warm.", "r²SCAN": 0.768, "PBEsol": 0.796, "LAK": 0.753}], "agreement": {"margin": 0.02, "all methods": {"on_each_member's_sign": {"agree": 2, "disagree": 0}, "on_each_pair's_order": {"agree": 1, "disagree": 0}}, "PBEsol against r²SCAN": {"on_each_member's_sign": {"agree": 2, "disagree": 0}, "on_each_pair's_order": {"agree": 1, "disagree": 0}, "mean_difference": 0.0155, "mean_absolute_difference_as_percent_of_the_mean_size": 2.2, "mean_absolute_difference_in_changes_between_members_as_percent_of_their_mean_size": 18.7}, "LAK against r²SCAN": {"on_each_member's_sign": {"agree": 2, "disagree": 0}, "on_each_pair's_order": {"agree": 1, "disagree": 0}, "mean_difference": -0.004, "mean_absolute_difference_as_percent_of_the_mean_size": 1.6, "mean_absolute_difference_in_changes_between_members_as_percent_of_their_mean_size": 16.4}}}]}